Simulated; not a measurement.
{"fragment": "TaBr5", "formula": "TaBr5", "face": "TaSi₂(10-12)", "about": "Part of a network of reactions for the thermal atomic layer deposition of TaSi2 on itself. The slab was cut from the crystal at rev-vdW-DF2's lattice (a = 4.800, c = 6.586 Å), and is 7.6 Å thick, with its lowest 52% of atoms held and Si outermost. In rev-vdW-DF2 it had the lowest surface energy of 24 endings of 6 low-index faces that aren't polar, each in its smallest cell, at chemical potentials midway between those of the film's equilibria with its two neighbouring solids. In rev-vdW-DF2's tests of this slab with Cl, CO and an adatom, a finer k-mesh than the energies' moved an energy of adsorption by up to 0.009 eV (0.6%), a wider cell (where the site was the same) by 0.01 eV (0.7%), and more held layers by 0.06 eV (3.8%), where the percentages are of those energies' mean size.", "method": "Plane-wave PAW DFT. rev-vdW-DF2 made the structures and vibrations, from starts that learned potentials proposed, and r²SCAN+rVV10, optB88-vdW and RPBE are single points on those structures. optB88-vdW is close kin to rev-vdW-DF2, so their agreement shows little, and RPBE has no dispersion, so it binds large fragments too weakly. A star marks what is adsorbed. Each fragment is alone in its cell on a clean face, where a film that grows is crowded and rough. Energies are electronic, with no zero-point energy unless they say so. The slab is Ta27Si60, with its lowest 45 atoms held, in a cell of 1.53 nm² by 25 Å, with a dipole correction. Its k-mesh is 2×2 shifted for structures and 3×3 shifted for energies, which are extrapolated from a Gaussian smearing of 0.2 eV. Each energy had a search for lower electronic states. rev-vdW-DF2's also tested for a magnet, and the other methods have spin only where it found one. Free molecules and solids were relaxed in rev-vdW-DF2 too, in cells and meshes of their own, and each method has one cutoff for them and the slab. Atoms count as bonded within 1.22 times the sum of their covalent radii plus 0.1 Å, and hollows of different stacking aren't told apart. Wavenumbers are with the slab held still, so by the reduced mass the stretch of a bond to one of its atoms is too low, by up to about half where that atom is much the lighter.", "search": "The learned potential PET-MAD relaxed 112 starts, which were made by bringing the free molecule down onto the face, and as that could put its centre on the slab, 72 more that were docked. It then tried 96 changes to the lowest. Another learned potential relaxed 144 more starts. DFT relaxed 4 of the proposed structures.", "known_errors": ["Against 9 binding energies of H, O and small molecules on Ru, Rh and Ir, derived from measurements, the mean absolute error was 0.33 eV (29% of the mean size) in rev-vdW-DF2, 0.49 (43%) in r²SCAN+rVV10, 0.33 (29%) in optB88-vdW and 0.29 (25%) in RPBE. In rev-vdW-DF2, all of them were too strong. RPBE's error is mostly that of NH₃ and two alkanes, which it binds too weakly or not at all. In rev-vdW-DF2, 7 differences between them of over 0.2 eV (0.61 on average) were 25% off, and 100% had the right sign. So rev-vdW-DF2 missed our pass mark (0.2 eV and 25%, with differences under 50% off and 85% right in sign). Trends between faces are barely tested. No measured case had a halogen, a precursor or a large ligand, or was on Mo or a compound.", "In all 26 whole reactions that were checked against tabulated enthalpies (of metal halides, carbonyls and RuO₄), all four methods put the way from the gaseous precursor to the film too far uphill, by a mean 1.6 to 1.9 eV a molecule (47% to 57% of the mean size). Their spread doesn't show this error, and how it's shared among the steps is unknown.", "A random 75 early fragments were searched again, about three times as hard and from another seed. In rev-vdW-DF2 that found a state over 0.1 eV lower (3% of a mean formation energy) in 6 of them, by at most 0.8 eV. The larger ones among them had had about 50 to 65 starts on PET-MAD, where later ones have 112."], "first_starts_that_became_something_else_on_PET-MAD": {"TaBr4* + Br*": 11}, "adsorption_energy_eV": {"reaction": "TaBr5(g) → TaBr5*", "rev-vdW-DF2": -2.17, "r²SCAN+rVV10": -2.22, "optB88-vdW": -1.99, "RPBE": -0.33, "range": "1.89 eV, 113% of their mean size (0.23 eV without RPBE)", "signs": "agree"}, "formation_energy_eV": {"reaction": "Ta(solid) + 5 HBr(g) → TaBr5* + 2.5 H2(g)", "rev-vdW-DF2": -6.09, "r²SCAN+rVV10": -6.36, "optB88-vdW": -6.27, "RPBE": -4.04, "range": "2.32 eV, 41% of their mean size (0.27 eV without RPBE)", "signs": "agree"}, "desorption": {"about": "Whole, by detailed balance with an ideal gas, assuming that every collision sticks with no barrier, on 15 sites a nm². It may react sooner. The adsorbate's atoms vibrate harmonically on a rigid slab, with imaginary modes and those under 50 cm⁻¹ raised to that, which understates the entropy of what is loosely bound.", "°C": [200, 300, 400], "rev-vdW-DF2_zero_point_change_on_adsorbing_eV": 0.02, "free_energy_of_adsorption_at_10_Pa_eV": {"rev-vdW-DF2": [-0.71, -0.43, -0.14], "r²SCAN+rVV10": [-0.77, -0.48, -0.19], "optB88-vdW": [-0.54, -0.25, 0.03]}, "log10_rate_constant_per_s": {"rev-vdW-DF2": [-4.1, -0.3, 2.4], "r²SCAN+rVV10": [-4.6, -0.7, 2.0], "optB88-vdW": [-2.2, 1.3, 3.7], "range": [2.4, 2.0, 1.7]}, "unbound_at_this_structure_or_too_weakly_bound_for_a_rate_in": ["RPBE"]}, "in_rev-vdW-DF2": {"bonded": "Ta to 4 Si and 2 Ta; Br to 1 Si (×2); Br to 1 Ta (×2)", "bonds_to_the_slab_Å": {"Ta1–Si(s)": [2.55, 2.85, 3.16, 3.25], "Ta1–Ta(s)": [3.37, 3.39], "Br2–Si(s)": [2.38], "Br3–Ta(s)": [2.66], "Br4–Si(s)": [2.38], "Br5–Ta(s)": [2.65]}, "own_bonds_Å": {"Ta1–Br2": 2.87, "Ta1–Br3": 2.71, "Ta1–Br4": 2.85, "Ta1–Br5": 2.7, "Ta1–Br6": 2.6}, "bader_charge_e": -1.09, "bader_charges_e": {"Ta1": 1.46, "Br2": -0.55, "Br3": -0.48, "Br4": -0.55, "Br5": -0.47, "Br6": -0.51}, "work_function_eV": {"clean": 4.94, "with_it": 5.36}, "d_band_centre_of_the_bonded_atoms_when_clean_eV": 0.62, "largest_move_of_a_slab_atom_Å": 0.46, "wavenumbers_cm-1": "42 46 61 66 84 88 91 97 109 113 115 140 155 165 170 173 179 192", "poses_and_their_eV_above_it_on_the_structures_mesh": [["Ta to 4 Si and 2 Ta; Br to 1 Si (×2); Br to 1 Ta (×2)", 0.0], ["Ta to 3 Si and 2 Ta; Br to 1 Si (×2); Br to 1 Ta (×2)", 0.4], ["Ta to 2 Si and 3 Ta; Br to 1 Si; Br to 1 Ta (×3)", 0.45]], "structure_Å": "Ta1 0.00 0.00 1.39; Br2 0.18 -2.74 2.21; Br3 0.49 2.61 1.90; Br4 2.71 0.11 2.24; Br5 -2.53 -0.80 1.91; Br6 -0.17 0.13 3.98; Si(s) 0.02 -0.05 -1.47; Ta(s) -2.40 -1.08 -0.71; Ta(s) 0.85 2.51 -0.73; Si(s) 1.83 -1.59 -0.65; Si(s) 2.79 0.94 0.01; Si(s) -1.66 1.40 0.05; Si(s) -0.66 -2.92 -0.01"}, "doubts": ["Some of these results are doubtful; see the notes after them."], "notes_on_the_results": {"doubts": ["In DFT 1 of its 4 starts didn't stay whole, and the lowest of those became TaBr4* + Br*, so this minimum may be a high and short-lived one, whose energy is no guide to how strongly the face binds it."]}, "run_times": ["a search for a fragment's poses with the learned potential PET-MAD (93 atoms): 1,384 s on 16 vCPUs (AMD EPYC).", "relaxations with a learned potential, and not DFT (93 atoms): 21 s on one shared H100.", "rev-vdW-DF2 relaxation of a slab, 5 runs (87 to 93 atoms): 36 to 356 s each on 16 vCPUs (AMD EPYC).", "rev-vdW-DF2 single point on a slab, with a search for lower electronic states, 3 runs (87 to 93 atoms): 24 to 420 s each on 16 vCPUs (AMD EPYC).", "r²SCAN+rVV10 single point on a slab, with a search for lower electronic states, 2 runs (87 to 93 atoms): 135 to 313 s each on 16 vCPUs (AMD EPYC).", "optB88-vdW single point on a slab, with a search for lower electronic states, 2 runs (87 to 93 atoms): 43 to 153 s each on 16 vCPUs (AMD EPYC, Intel Xeon).", "RPBE single point on a slab, with a search for lower electronic states, 2 runs (87 to 93 atoms): 48 to 95 s each on 16 vCPUs (AMD EPYC).", "rev-vdW-DF2 force constants of an adsorbate by finite differences in the DFT code (93 atoms): 879 s on 16 vCPUs (AMD EPYC)."]}